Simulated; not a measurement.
{"material": "rutile TiO₂, as a (110) film strained 50% of the way to the lattice of IrO₂", "wanted": "its permittivity, soft modes and gap, as a capacitor's dielectric", "series": ["rutile TiO₂, as a (110) film strained 50% of the way to the lattice of an electrode: the electrode changes", "rutile TiO₂, as a (110) film strained towards the lattice of IrO₂: the share of the misfit changes", "rutile TiO₂, as a (hkl) film strained 50% of the way to the lattice of IrO₂: the film's plane changes"], "method": "Plane-wave PAW DFT in VASP 6.6.1 (a patched build, r10), at 0 K and without spin, in a neutral periodic cell, Ti₈O₁₆. It has a cutoff of 600 eV, mostly the GW potentials, a correction for Pulay stress, and 16 k-points, moved a quarter of a step off Γ. The learned potential PET-MAD searched for distortions from 33 shaken starts, and PBEsol relaxed its lowest minimum. As that was polar, PBEsol also relaxed three starts with rutile's vibration at (½, ½, ¼) in place of the polar shift, of which none ended clearly lower. Each functional relaxed the atoms and the lattice itself, and went on downhill wherever a vibration at Γ was unstable, alone or with a strain, whose stiffness was taken from the learned potential. So only distortions with this cell's period were tried. The film is a bulk cell with no surfaces, which can stretch and shear out of its plane. Its strain is counted from the stress-free cell's lattice in the same functional, made tetragonal at its own volume, and is positive in tension. The electrode gives only its lattice, which is relaxed in that functional without spin. The misfit is between the two crystals' lattices, each averaged to its ideal phase's symmetry. Force constants are by central differences: along all 69 directions in PBEsol, and along the soft and polar ones (12 in r²SCAN+rVV10 and 13 in the LDA) in the others, with PBEsol's between the rest. Optical permittivities and Born charges are by perturbation theory, which VASP doesn't have for meta-GGAs. So each permittivity that is labelled r²SCAN+rVV10 has that functional's structure and forces, but PBEsol's optical part and Born charges on that structure. For fields of 1 MV/cm, the atoms are relaxed at fixed strain under the field's forces on their zero-field Born charges, with the symmetry that the field leaves. Gaps are on a finer mesh through Γ. A hybrid's is for the r²SCAN+rVV10 structure, as PBEsol's gap there plus the hybrid's change from it on a coarse mesh. The dielectric-dependent hybrid is PBE0 with its share of exact exchange set to 1 over PBEsol's mean optical permittivity there.", "definitions": "Permittivities are relative and at fixed strain, for one domain with classical ions at 0 K, and have no part from moving walls, hopping defects or carriers. a, b and c are the conventional axes of the ideal rutile structure, as this cell deforms them. Where it shears them, values along a, b and c are along the three perpendicular directions that lie nearest to them. A mean is a third of the trace. A numerical range is for every force constant being 0.1 eV/Å² stiffer or softer, and a permittivity is given as over a value where a direction that carries a dipole is too flat to resolve. The permittivity between two fields is the change in electric displacement over the change in field, each applied to the relaxed cell. An axis's soft mode is the lowest transverse vibration that gives at least a tenth of the ions' permittivity along it, or else the one that gives most. Where several give about a tenth, a slight change in the forces can change which that is. Even with no strain, a film's plane can split equal vibrations, and so their share. A negative frequency is an imaginary one. A polar distortion is one that allows a polarisation which the ions on their ideal sites wouldn't, and may be only a dopant's off-centring. Shifts are from the nearest ideal sites, less the anions' mean shift. Their polarisation has no part from the electrons, and includes that of the atoms that move around a dopant or vacancy, which isn't ferroelectricity. Space groups hold within 0.012 Å, and coordinations are Hoppe's effective ones. A cell's framework is the bonds of the cations on Ti's sites, up to 1.3 times each one's mean length. The cell counts as its phase while it keeps most of the ideal framework's bonds, gains few others, and keeps roughly its shape, so it may be tilted, distorted, or rebuilt around a dopant.", "known_errors": ["Against measurements, where the first method is judged by marks that were set beforehand. In these checks alone, a cell with any polar distortion counts as having a 1/ε of 0, since none of the measured crystals is ferroelectric.", "1/ε of rutile, anatase, SnO₂ and GeO₂ at room temperature, in r²SCAN+rVV10, PBEsol and the LDA: 7 values are off by a mean 27%, 31% and 21%, or with signs −23%, −31% and −19% (mark 20%). That misses.", "1/ε of rutile, titanates and BaZrO₃ under 50 K, in r²SCAN+rVV10, PBEsol and the LDA: 6 values are off by a mean 32%, 49% and 31%, or with signs −27%, −49% and −2.7% (mark 20%). That misses.", "1/ε between undoped oxides or their axes, in r²SCAN+rVV10, PBEsol and the LDA: 20 changes are off by 23%, 24% and 26% of their mean size (mark 50%); the sign is right in 20, 20 and 20 of 20 (mark 80%). That passes. Scored again afterwards, with each polar cell's own permittivity: 20 changes are off by 24%, 26% and 26% of their mean size; the sign is right in 20, 19 and 20 of 20.", "Anatase's soft mode under strain, with no measurement on strained rutile, in r²SCAN+rVV10, PBEsol and the LDA: 3 changes are off by 113%, 121% and 62% of their mean size (mark 50%); the sign is right in 3, 3 and 3 of 3 (mark 100%). That misses.", "SrTiO₃'s permittivity between ±1 MV/cm at room temperature, from a fit that is probably extrapolated, and which of two directions in rutile a field lowers more, in r²SCAN+rVV10, PBEsol and the LDA: 1 value is off by 39%, 54% and 17%, or with signs 39%, 54% and 17% (mark 30%); the sign is right in 1, 1 and 1 of 1 (mark 100%). That misses.", "Undoped oxides' soft modes at room temperature, in r²SCAN+rVV10, PBEsol and the LDA: 11 values are off by a mean 17%, 27% and 15%, or with signs −14%, −27% and −9% (mark 15%). That misses.", "Lattice constants from rutile to RuO₂, IrO₂ and SnO₂, in r²SCAN+rVV10, PBEsol and the LDA: 6 changes are off by 10%, 17% and 16% of their mean size (mark 20%); the sign is right in 6, 6 and 6 of 6 (mark 100%). That passes.", "Undoped oxides' lattice constants at room temperature, in r²SCAN+rVV10, PBEsol and the LDA: 12 values are off by a mean 0.2%, 0.3% and 1.2%, or with signs −0.2%, −0.3% and −1.2% (mark 0.5%). That passes.", "Undoped oxides' optical permittivity, which for the first method is PBEsol's on its structure, in r²SCAN+rVV10, PBEsol and the LDA: 7 values are off by a mean 15%, 16% and 15%, or with signs 15%, 16% and 15% (mark 10%). That misses.", "Undoped oxides' gaps, mostly optical ones, in HSE06, the dielectric-dependent hybrid, r²SCAN+rVV10, PBEsol and the LDA: 18 values are off by a mean 8%, 6%, 29%, 42% and 40%, or with signs −2.6%, 3.0%, −29%, −42% and −40% (mark 10%); 11 changes are off by 38%, 20%, 38%, 48% and 43% of their mean size (mark 50%); the sign is right in 10, 11, 10, 9 and 10 of 11 (mark 80%). That passes.", "Undoped rutile TiO₂ is much too soft here. Its permittivity in r²SCAN+rVV10 is about 270 along a and 440 along c, against a measured 90 and 167 at room temperature, and 115 and 251 at 4 K (Samara and Peercy). So it probably turns polar too readily with strain or dopants. In PBEsol even the stress-free crystal distorts, by its vibration at (½, ½, ¼), which the real one doesn't.", "A ferroelectric cell's permittivity is that of one frozen domain. So a dopant or strain that makes it more polar can lower it here, and yet raise it at room temperature, by bringing the Curie point nearer. No such permittivity has a check against measurements.", "A finer k-mesh moved a soft mode's force constant by up to 0.1 eV/Å² in rutile, anatase and SrTiO₃, which is about 3% of a permittivity of 100, and 30% of one of 1,000. Equivalent axes can differ by as much. Four cases were repeated whole on finer meshes, which moved their gaps by under 1%.", "In the first 63 repeats in Quantum ESPRESSO, with other potentials, PBEsol's 1/ε differed by a median 3%. Soft crystals differed more: KTaO₃'s permittivity was about 330 here and 2,500 there, and BaO's 109 and 75.", "The learned potential slightly favours polar forms. Of the first 135 cells that were searched again from another seed, two ended lower, by 1 and 4 meV per formula unit. "], "doubts": ["Some of these results are doubtful; see the notes after them."], "static_permittivity_normal_to_the_film": {"r²SCAN+rVV10": 197, "PBEsol": 144, "LDA": 173}, "static_permittivity_along_a_b_c": {"r²SCAN+rVV10": [182, 182, 168], "PBEsol": [130, 130, 99.3], "LDA": [165, 165, 199]}, "mean_static_permittivity": {"r²SCAN+rVV10": 177, "PBEsol": 120, "LDA": 176}, "principal_static_permittivities": {"r²SCAN+rVV10": [166, 168, 197], "PBEsol": [99.3, 116, 144], "LDA": [157, 173, 199]}, "optical_permittivity_along_a_b_c": {"PBEsol on the r²SCAN+rVV10 structure": [7.54, 7.54, 8.33], "PBEsol": [7.34, 7.34, 7.98], "LDA": [7.61, 7.61, 8.43]}, "normal to the film": {"static_permittivity's_numerical_range": {"r²SCAN+rVV10": [187, 209], "PBEsol": [139, 151], "LDA": [165, 181]}, "permittivity_between_fields_of_±1_MV_per_cm": {"r²SCAN+rVV10": 209, "PBEsol": 147, "LDA": 183}, "polarisation_gained_in_each_field_uC_per_cm2": {"r²SCAN+rVV10": [18.38, 18.38], "PBEsol": [12.96, 12.96], "LDA": [16.14, 16.14]}, "energy_stored_in_each_field_J_per_cm3": {"r²SCAN+rVV10": [9.36, 9.36], "PBEsol": [6.48, 6.48], "LDA": [8.29, 8.29]}}, "soft_mode_along_a_b_c_per_cm": {"r²SCAN+rVV10": [130, 130, 157], "PBEsol": [146, 146, 195], "LDA": [139, 139, 147]}, "its_share_of_the_ions'_permittivity": {"r²SCAN+rVV10": [0.53, 0.53, 0.97], "PBEsol": [0.53, 0.53, 0.96], "LDA": [0.51, 0.51, 0.98]}, "the_cell's_lowest_and_highest_optical_vibration_per_cm": {"PBEsol": [60, 812]}, "gap_eV": {"r²SCAN+rVV10": 2.32, "PBEsol": 2.02, "LDA": 1.91, "HSE06": 3.49, "dielectric-dependent hybrid": 3.1}, "dielectric-dependent_hybrid's_share_of_exact_exchange": 0.128, "space_group": {"r²SCAN+rVV10": "Cmm2, with a polar distortion", "PBEsol": "Cmm2, with a polar distortion", "LDA": "Cmm2, with a polar distortion"}, "a_b_c_A": {"r²SCAN+rVV10": [4.534, 4.534, 3.056], "PBEsol": [4.543, 4.543, 3.047], "LDA": [4.499, 4.499, 3.029]}, "angles_deg": {"r²SCAN+rVV10": [90.0, 90.0, 89.9], "PBEsol": [90.0, 90.0, 89.7], "LDA": [90.0, 90.0, 89.9]}, "volume_per_formula_unit_A3": {"r²SCAN+rVV10": 31.41, "PBEsol": 31.44, "LDA": 30.66}, "mean_polar_shift_of_Ti_along_a_b_c_A": {"r²SCAN+rVV10": [0.0, 0.0, 0.11], "PBEsol": [0.0, 0.0, 0.143], "LDA": [0.0, 0.0, 0.101]}, "polarisation_of_the_ions'_shifts_by_formal_charges_uC_per_cm2": {"r²SCAN+rVV10": 22.4, "PBEsol": 29.2, "LDA": 21.1}, "as_a_film": {"normal_along_a_b_c": [0.71, 0.71, 0.0], "electrode's_a_c_A": {"r²SCAN+rVV10": [4.474, 3.161], "PBEsol": [4.472, 3.154], "LDA": [4.44, 3.14]}, "strain_of_a_c_that_sets_the_plane_percent": {"r²SCAN+rVV10": [-1.2, 3.56], "PBEsol": [-1.31, 3.66], "LDA": [-1.23, 3.78]}, "mean_stress_in_the_plane_GPa": {"r²SCAN+rVV10": 5.1, "PBEsol": 4.0, "LDA": 5.7}, "energy_over_the_stress-free_cell_meV_per_formula_unit": {"r²SCAN+rVV10": 43.4, "PBEsol": 39.3, "LDA": 48.5}}, "what_explains_them_in_r²SCAN+rVV10": {"by_element": {"Ti": {"mean_bond_A": 1.955, "shortest_bond_A": 1.893, "coordination": 5.7, "largest_shift_A": 0.11, "mean_PBEsol_born_charge_along_a_b_c_e": [6.37, 6.37, 7.11]}, "O": {"largest_shift_A": 0.01, "mean_PBEsol_born_charge_along_a_b_c_e": [-3.19, -3.19, -3.55]}}, "framework's_bonds": {"ideal": 48, "lost": 0, "new": 0}, "valence_edge": {"over_the_mean_potential_at_the_oxygen_cores_eV": 122.8, "elements'_shares": {"O": 0.99}}, "conduction_edge": {"over_the_mean_potential_at_the_oxygen_cores_eV": 125.11, "elements'_shares": {"Ti": 0.96}}}, "changes": {"from": "rutile TiO₂, as a (110) film at 0% biaxial strain", "1000 over the static permittivity normal to the film": {"r²SCAN+rVV10": 1.4, "PBEsol": 3.5, "LDA": 0.7, "methods_agree_on_the_sign": "yes"}, "1000 over the mean static permittivity": {"r²SCAN+rVV10": 2.5, "PBEsol": 6.3, "LDA": 1.6, "methods_agree_on_the_sign": "yes"}, "the permittivity between fields of ±1 MV/cm normal to the film": {"r²SCAN+rVV10": 16.0, "PBEsol": -78.0, "LDA": 20.0, "methods_agree_on_the_sign": "no"}, "the gap, in eV": {"r²SCAN+rVV10": 0.11, "PBEsol": 0.15, "LDA": 0.07, "HSE06": 0.09, "dielectric-dependent hybrid": 0.1, "methods_agree_on_the_sign": "yes"}}, "second_code": {"method": "PBEsol in Quantum ESPRESSO 7.5, with PseudoDojo's norm-conserving potentials at 100 Ry, on VASP's PBEsol structure and k-points. It has its own optical permittivity, Born charges and forces, with the ions free only along VASP's responses to fields. A negative inverse means that this structure is unstable there.", "1000_over_each_principal_static_permittivity": {"VASP": [6.9, 8.6, 10.1], "Quantum ESPRESSO": [7.3, 9.0, 10.2]}, "mean_optical_permittivity": {"VASP": 7.56, "Quantum ESPRESSO": 7.45}, "its_pressure_less_VASP's_GPa": -0.5}, "r²SCAN+rVV10_structure": {"cell_A": [[4.54, 4.54, 0.0], [4.529, -4.529, 0.0], [-4.534, -0.006, -6.111]], "fractional_positions": {"Ti": "0.3686 0.8686 0.7373; 0.1186 0.6186 0.2373; 0.8686 0.3686 0.7373; 0.2444 0.2444 0.4887; 0.6186 0.1186 0.2373; 0.9944 0.9944 0.9887; 0.7444 0.7444 0.4887; 0.4944 0.4944 0.9887", "O": "0.3780 0.1821 0.7560; 0.3780 0.5739 0.7560; 0.0569 0.7530 0.5060; 0.4490 0.7530 0.5060; 0.1280 0.3239 0.2560; 0.1280 0.9321 0.2560; 0.1990 0.5030 0.0060; 0.8780 0.0739 0.7560; 0.8780 0.6821 0.7560; 0.5569 0.2530 0.5060; 0.9490 0.2530 0.5060; 0.6280 0.4321 0.2560; 0.3069 0.0030 0.0060; 0.6990 0.0030 0.0060; 0.6280 0.8239 0.2560; 0.8069 0.5030 0.0060"}}, "notes_on_the_results": {"doubts": ["In r²SCAN+rVV10, PBEsol and the LDA the cell is polar, so its permittivity may be a frozen ferroelectric's, and far from that at room temperature."]}, "run_times": ["a search with the learned potential PET-MAD, 3 runs (12 to 24 atoms): 35 to 63 s each on 16 vCPUs (AMD EPYC, Intel Xeon).", "PBEsol permittivity and Born charges by perturbation theory in Quantum ESPRESSO (24 atoms): 2,693 s on 16 vCPUs (AMD EPYC).", "PBEsol forces on displaced atoms in Quantum ESPRESSO, 3 runs (24 atoms): 524 to 768 s each on 16 vCPUs (AMD EPYC)."]}